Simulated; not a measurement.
{"formula": "Ca2Au3In4Ge2", "space_group": "Cmmm", "property": "plasma frequency and Fermi velocity", "method": {"name": "r²SCAN", "program": "The DFT code and BoltzTraP2 26.3.1", "known_error": "In our tests on 28 metals, its plasma frequencies missed the measured ones by 13% in the median and were mostly too high, most of all in the magnets Fe and FeSn, at 1.7 and 2.6 times the measured."}, "notes": ["BoltzTraP2 interpolated the bands from 999 irreducible k-points. The sums over the Fermi surface are at 300 K, without spin–orbit coupling. The plasma frequency is Drude's, unscreened. All electrons are taken to have one mean free path λ, which isn't calculated. Correlations that make electrons heavier are left out."], "values": {"plasma_frequency_eV": 5.07, "rms_fermi_velocity_1e5_m_per_s": 8.04, "resistivity_times_mean_free_path_1e-16_ohm_m2": 16.2, "lowest_plasma_frequency_eV": 3.7, "highest_plasma_frequency_eV": 5.85, "resistivity_times_mean_free_path_along_best_axis_1e-16_ohm_m2": 12.2, "resistivity_times_mean_free_path_along_worst_axis_1e-16_ohm_m2": 28.4}, "structure": {"cell": {"a": 4.469, "b": 25.836, "c": 4.466}, "sites": [["Ca", "4i", 0, 0.1805, 0], ["Au", "2a", 0, 0, 0], ["Au", "4j", 0, 0.368, 0.5], ["In", "4i", 0, 0.434, 0], ["In", "4j", 0, 0.0668, 0.5], ["Ge", "4j", 0, 0.2724, 0.5]], "relaxed_in": "r²SCAN", "starting_structure": "a calculated one, made by putting other elements into a structure from the Materials Project or the Crystallography Open Database and relaxing it with the learned potential PET-OMat"}, "ground_state": {"method": "r²SCAN", "program": "dft", "energy_above_hull_meV_per_atom": 28, "magnetic_order": "none"}, "notes_on_the_results": {"notes": ["The plasma frequency is 5.85 eV along a, 5.41 along c and 3.70 along b, with a root mean square of 5.07. On their own k-mesh, these sums have 0.36 states per eV and atom at the Fermi level.", "The resistivity times λ is 12.2 × 10⁻¹⁶ Ω m² along a, 14.7 along c and 28.4 along b, with a harmonic mean of 16.2."]}, "run_times": {"this_property": ["r²SCAN single point with band energies, 7 runs (11 atoms, 243 k-points): from 14 s (bands at 70 k-points) to 50 s (bands at 320 k-points) on 16 vCPUs (AMD EPYC), summing to 3.4 min.", "BoltzTraP2, band interpolation and Boltzmann transport, 4 runs (11 atoms, 6 bands): from 7 s (70 irreducible k-points) to 17 s (999 irreducible k-points) on 4 vCPUs (AMD EPYC), summing to 42 s.", "Together these used 56 vCPU-minutes."]}}